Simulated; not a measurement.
{"formula": "C14H11DyN2O11", "space_group": "P-1", "property": "electric field gradients and quadrupole couplings", "method": {"name": "r²SCAN+rVV10", "program": "our DFT code", "known_error": "In our tests on 74 crystals, 83 quadrupole couplings of various elements lay typically 10% from the measured ones, and within 25% four times in five, though small ones can be far off."}, "notes": ["The gradients are for atoms at rest. Vzz is the tensor's principal value of largest size. A coupling is the size of eQVzz/h, for the isotope's tabulated quadrupole moment Q (Stone, IAEA, INDC(NDS)-0833, 2021). A site's number counts its element's sites in the structure's order.", "Our tests had no ²H, and no ¹⁴N in a molecule. Where water or a CH₃, NH₃ or NH₄ group turns, a measured coupling is an average, and can be far smaller.", "Any hyperfine field from the 4f moments of Dy is left out.", "The remaining notes are on the crystal's structure and ground state.", "Dy is calculated as trivalent, with its 4f electrons held in the core, so their moment and levels are left out. Its PAW file is pslibrary's, regenerated with an added f projector that was set by agreement with VASP.", "The gap in r²SCAN+rVV10 is usually too narrow, but the 4f levels that are left out, above all Pr's and Tb's, can really lie inside a wide gap, and make the real one narrower still."], "caution": "Some of these results are doubtful; see the notes after them.", "values": {"sites": {"N1": {"Vzz_1e21_V_per_m2": -8.4, "asymmetry": 0.16, "Vzz_axis": "at 59° to its shortest bond (to C)", "isotope": "14N", "quadrupole_coupling_size_MHz": 4.15, "highest_NQR_line_MHz": 3.28}, "N2": {"Vzz_1e21_V_per_m2": -8.67, "asymmetry": 0.21, "Vzz_axis": "at 59° to its shortest bond (to C)", "isotope": "14N", "quadrupole_coupling_size_MHz": 4.29, "highest_NQR_line_MHz": 3.44}, "H1": {"Vzz_1e21_V_per_m2": 2.93, "asymmetry": 0.03, "isotope": "2H", "quadrupole_coupling_size_MHz": 0.203, "highest_NQR_line_MHz": 0.154}, "H2": {"Vzz_1e21_V_per_m2": 2.82, "asymmetry": 0.04, "isotope": "2H", "quadrupole_coupling_size_MHz": 0.195, "highest_NQR_line_MHz": 0.148}, "H3": {"Vzz_1e21_V_per_m2": 2.73, "asymmetry": 0.03, "isotope": "2H", "quadrupole_coupling_size_MHz": 0.188, "highest_NQR_line_MHz": 0.143}, "H4": {"Vzz_1e21_V_per_m2": 2.81, "asymmetry": 0.02, "isotope": "2H", "quadrupole_coupling_size_MHz": 0.194, "highest_NQR_line_MHz": 0.147}, "H5": {"Vzz_1e21_V_per_m2": 3.85, "asymmetry": 0.1, "isotope": "2H", "quadrupole_coupling_size_MHz": 0.266, "highest_NQR_line_MHz": 0.206}, "H6": {"Vzz_1e21_V_per_m2": 3.83, "asymmetry": 0.13, "isotope": "2H", "quadrupole_coupling_size_MHz": 0.265, "highest_NQR_line_MHz": 0.207}, "H7": {"Vzz_1e21_V_per_m2": 3.47, "asymmetry": 0.13, "isotope": "2H", "quadrupole_coupling_size_MHz": 0.24, "highest_NQR_line_MHz": 0.188}, "H8": {"Vzz_1e21_V_per_m2": 1.63, "asymmetry": 0.21, "isotope": "2H", "quadrupole_coupling_size_MHz": 0.113, "highest_NQR_line_MHz": 0.091}, "H9": {"Vzz_1e21_V_per_m2": 3.43, "asymmetry": 0.14, "isotope": "2H", "quadrupole_coupling_size_MHz": 0.237, "highest_NQR_line_MHz": 0.186}, "H10": {"Vzz_1e21_V_per_m2": 2.79, "asymmetry": 0.12, "isotope": "2H", "quadrupole_coupling_size_MHz": 0.193, "highest_NQR_line_MHz": 0.15}, "H11": {"Vzz_1e21_V_per_m2": 3.07, "asymmetry": 0.1, "isotope": "2H", "quadrupole_coupling_size_MHz": 0.212, "highest_NQR_line_MHz": 0.165}, "Dy": {"Vzz_1e21_V_per_m2": null}, "C1": {"Vzz_1e21_V_per_m2": 2.39, "asymmetry": 0.64}, "C2": {"Vzz_1e21_V_per_m2": 3.44, "asymmetry": 0.07}, "C3": {"Vzz_1e21_V_per_m2": 3.83, "asymmetry": 0.13}, "C4": {"Vzz_1e21_V_per_m2": 2.34, "asymmetry": 0.59}, "C5": {"Vzz_1e21_V_per_m2": 2.37, "asymmetry": 0.44}, "C6": {"Vzz_1e21_V_per_m2": 3.63, "asymmetry": 0.15}, "C7": {"Vzz_1e21_V_per_m2": 2.71, "asymmetry": 0.74}, "C8": {"Vzz_1e21_V_per_m2": 2.71, "asymmetry": 0.31}, "C9": {"Vzz_1e21_V_per_m2": 4.07, "asymmetry": 0.11}, "C10": {"Vzz_1e21_V_per_m2": 2.61, "asymmetry": 0.76}, "C11": {"Vzz_1e21_V_per_m2": 3.52, "asymmetry": 0.72}, "C12": {"Vzz_1e21_V_per_m2": 3.61, "asymmetry": 0.29}, "C13": {"Vzz_1e21_V_per_m2": 3.45, "asymmetry": 0.25}, "C14": {"Vzz_1e21_V_per_m2": 3.46, "asymmetry": 0.48}, "O1": {"Vzz_1e21_V_per_m2": -14.8, "asymmetry": 0.16, "isotope": "17O", "quadrupole_coupling_size_MHz": 9.13, "highest_NQR_line_MHz": 2.73}, "O2": {"Vzz_1e21_V_per_m2": -13.1, "asymmetry": 0.61, "isotope": "17O", "quadrupole_coupling_size_MHz": 8.13, "highest_NQR_line_MHz": 2.3}, "O3": {"Vzz_1e21_V_per_m2": -13.4, "asymmetry": 0.35, "isotope": "17O", "quadrupole_coupling_size_MHz": 8.3, "highest_NQR_line_MHz": 2.43}, "O4": {"Vzz_1e21_V_per_m2": -12.9, "asymmetry": 0.79, "isotope": "17O", "quadrupole_coupling_size_MHz": 7.97, "highest_NQR_line_MHz": 2.18}, "O5": {"Vzz_1e21_V_per_m2": 11.9, "asymmetry": 0.22, "isotope": "17O", "quadrupole_coupling_size_MHz": 7.38, "highest_NQR_line_MHz": 2.19}, "O6": {"Vzz_1e21_V_per_m2": -14.8, "asymmetry": 0.68, "isotope": "17O", "quadrupole_coupling_size_MHz": 9.17, "highest_NQR_line_MHz": 2.55}, "O7": {"Vzz_1e21_V_per_m2": -10.9, "asymmetry": 0.94, "isotope": "17O", "quadrupole_coupling_size_MHz": 6.74, "highest_NQR_line_MHz": 1.8}, "O8": {"Vzz_1e21_V_per_m2": -12.8, "asymmetry": 0.57, "isotope": "17O", "quadrupole_coupling_size_MHz": 7.91, "highest_NQR_line_MHz": 2.25}, "O9": {"Vzz_1e21_V_per_m2": -14.3, "asymmetry": 0.14, "isotope": "17O", "quadrupole_coupling_size_MHz": 8.85, "highest_NQR_line_MHz": 2.64}, "O10": {"Vzz_1e21_V_per_m2": 11.3, "asymmetry": 0.86, "isotope": "17O", "quadrupole_coupling_size_MHz": 6.97, "highest_NQR_line_MHz": 1.89}, "O11": {"Vzz_1e21_V_per_m2": -11.0, "asymmetry": 0.86, "isotope": "17O", "quadrupole_coupling_size_MHz": 6.8, "highest_NQR_line_MHz": 1.84}}}, "structure": {"cell": {"a": 9.124, "b": 9.067, "c": 9.133, "alpha": 87.92, "beta": 86.56, "gamma": 86.32}, "sites": [["N", "2i", 0.1236, 0.3664, 0.2707], ["N", "2i", 0.1685, 0.6238, 0.1493], ["H", "2i", 0.023, 0.9403, 0.5872], ["H", "2i", 0.1033, 0.038, 0.8142], ["H", "2i", 0.1561, 0.9898, 0.0784], ["H", "2i", 0.25, 0.8029, 0.6745], ["H", "2i", 0.3019, 0.1937, 0.9459], ["H", "2i", 0.3289, 0.4874, 0.4639], ["H", "2i", 0.3969, 0.1234, 0.0628], ["H", "2i", 0.4081, 0.18, 0.6705], ["H", "2i", 0.3959, 0.6357, 0.4027], ["H", "2i", 0.3907, 0.8996, 0.4367], ["H", "2i", 0.5068, 0.8056, 0.5334], ["Dy", "2i", 0.3686, 0.4175, 0.1492], ["C", "2i", -0.0013, 0.5511, 0.7595], ["C", "2i", 0.0182, 0.8321, 0.6399], ["C", "2i", 0.0252, 0.1324, 0.8263], ["C", "2i", 0.0309, 0.6054, 0.2018], ["C", "2i", 0.0689, 0.271, 0.7785], ["C", "2i", 0.1162, 0.8837, 0.1143], ["C", "2i", 0.1153, 0.2304, 0.3297], ["C", "2i", 0.1363, 0.6137, 0.7494], ["C", "2i", 0.144, 0.7549, 0.6856], ["C", "2i", 0.2103, 0.7576, 0.1063], ["C", "2i", 0.2137, 0.2777, 0.6952], ["C", "2i", 0.2598, 0.1511, 0.3653], ["C", "2i", 0.2724, 0.5463, 0.8166], ["C", "2i", 0.3647, 0.7642, 0.0397], ["O", "2i", 0.2323, 0.3631, 0.5905], ["O", "2i", 0.2547, 0.4536, 0.9211], ["O", "2i", 0.2553, 0.03, 0.4336], ["O", "2i", 0.3062, 0.1861, 0.052], ["O", "2i", 0.3138, 0.1783, 0.7401], ["O", "2i", 0.3576, 0.5429, 0.375], ["O", "2i", 0.3754, 0.217, 0.3254], ["O", "2i", 0.3926, 0.5945, 0.7688], ["O", "2i", 0.4001, 0.8789, 0.9743], ["O", "2i", 0.4475, 0.6442, 0.0525], ["O", "2i", 0.4622, 0.8117, 0.4371]], "relaxed_in": "r²SCAN+rVV10", "starting_structure": "a measured one from the Crystallography Open Database"}, "ground_state": {"method": "r²SCAN+rVV10", "program": "our DFT code", "energy_above_hull_meV_per_atom": 159, "magnetic_order_without_4f_moments": "none"}, "notes_on_the_results": {"notes": ["In 10²¹ V/m², Vzz comes out as +5.35 (asymmetry 0.63) at Dy. That isn't given as a value, since the 4f electrons are frozen as a round shell, which leaves out their own gradient.", "By Löwdin's projections, N1's p orbital along the axis of Vzz holds 1.54 electrons, and the two across it 1.17 each on average; N2's p orbital along the axis of Vzz holds 1.54 electrons, and the two across it 1.16 each on average. These counts move charge from anions to cations, so they compare only between sites with like neighbours, and to about 0.03 electron. In our tests such counts followed large changes of a gradient, but not always those of about 10%.", "Where the asymmetry is near 1, Vzz's sign and axis say little.", "The remaining notes are on the crystal's structure and ground state.", "Its volume ends 5% smaller than in the measured structure from which it began. The calculation leaves out thermal and zero-point expansion."]}, "run_times": {"this_property": ["Our DFT code, r²SCAN+rVV10 single point with electric field gradients (78 atoms, 48 k-points): 42 s on 16 vCPUs (AMD EPYC).", "Our DFT code, r²SCAN+rVV10 single point (78 atoms, 48 k-points): 72 s on 16 vCPUs (AMD EPYC).", "Together these used 30 vCPU-minutes."]}}